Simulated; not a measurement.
{"formula": "Ba2BiSbO6", "space_group": "C2/m", "property": "band gap", "method": {"name": "HSE06, without phonons or spin–orbit coupling, but for the values that name the coupling", "program": "dft", "known_error": "In our tests on 56 compounds of Tl, Pb or Bi, HSE06 without spin–orbit coupling missed the measured gap by 0.5 eV on average, and was usually too wide."}, "notes": ["HSE06's band edges were sought on its k-mesh, at points where the ground state's bands lie at or near their edges, and where its own levels pointed to a narrower gap. So a place that symmetry doesn't fix is usually taken from those bands, and is only rough.", "The change that spin–orbit coupling makes to the gap is from HSE06 made self-consistent with it.", "In our tests on 16 gaps under 4 eV, HSE06 with the coupling was 0.2 eV narrower than measured on average, and it can be 1 eV narrower in an ionic crystal.", "Coordinates of k are in the reciprocal axes of the conventional cell."], "structure": {"cell": {"a": 10.466, "b": 6.041, "c": 6.094, "beta": 125.32}, "sites": [["Ba", "4i", 0.2489, 0, 0.7459], ["Bi", "2a", 0, 0, 0], ["Sb", "2d", 0, 0.5, 0.5], ["O", "4i", 0.2692, 0, 0.2142], ["O", "8j", 0.0293, 0.2667, 0.2998]], "relaxed_in": "r²SCAN", "starting_structure": "a measured one from the Crystallography Open Database"}, "values": {"band_gap_eV": 2.81, "gap_type": "indirect", "valence_top_at": "zone-boundary point k = (0.5, 0.5, −0.5)", "conduction_bottom_at": "zone-boundary point k = (0, 0, 0.5)", "least_direct_gap_eV": 3.96, "least_direct_gap_at": "near k = (0.11, 0, −0.52)", "band_gap_with_spin_orbit_eV": 2.53, "least_direct_gap_with_spin_orbit_eV": 3.68}, "ground_state": {"method": "r²SCAN", "program": "dft", "energy_above_hull_meV_per_atom": 0, "band_gap_eV": 2.28, "band_gap_with_spin_orbit_eV": 2.02, "magnetic_order": "none"}, "run_times": {"this_property": ["HSE06 single point with band energies, 2 runs (10 atoms, bands at 3 k-points): 23 s (3×3×3 k-mesh) and 50 s (4×4×4 k-mesh) on 16 vCPUs (AMD EPYC).", "HSE06+SOC single point with band energies (10 atoms, 3×3×3 k-mesh, bands at 3 k-points): 1.9 min on 16 vCPUs (AMD EPYC).", "Together these used 50 vCPU-minutes."]}}